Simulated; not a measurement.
{"formula": "Cu2ZnSnSe3S", "space_group": "P1", "property": "refractive index and optical absorption", "method": {"name": "r²SCAN by independent particles, moved to HSE06's gap, without excitons, local fields, phonons or spin–orbit coupling", "program": "dft", "known_error": "In our tests on 54 crystals with direct gaps over 1.2 eV, it missed the refractive index measured below the gap by 3% on average, while Abbe numbers were about a quarter too high, and absorption near the edge was often only half the measured."}, "notes": ["The onsets share the error of HSE06's gap. In our tests on 80 compounds of Cu or Ag, HSE06 missed the measured gap by 0.35 eV on average, and was usually too narrow.", "The remaining notes are on the crystal's structure and ground state.", "The ground state's two gaps alone don't show whether spin–orbit coupling has inverted the bands.", "r²SCAN puts Cu's and Ag's filled d levels too high, so such a compound's gap is typically 0.6 to 1.1 eV too narrow, and can close."], "caution": "Some of these results are doubtful; see the notes after them.", "values": {"refractive_index_at_long_wavelengths": 3.09, "electronic_permittivity": 9.55, "refractive_index_at_589_nm": 3.78, "refractive_index_at_589_nm_by_polarisation": {"nearly perpendicular to the ab plane": 3.52, "at 38° from a": 3.89, "at 38° from b": 3.91}, "birefringence_at_long_wavelengths": 0.053, "birefringence_at_589_nm": 0.392, "abbe_number": null, "onset_of_direct_absorption_at_1_per_μm_eV": 0.95, "onset_above_band_gap_eV": 0.04, "onset_of_direct_absorption_at_10_per_μm_eV": 1.8, "direct_absorption_at_589_nm_per_μm": 27, "efficiency_of_an_ideal_solar_cell_0.5_μm_thick_by_direct_absorption_percent": 29.0}, "structure": {"cell": {"a": 5.624, "b": 5.628, "c": 6.874, "alpha": 114.06, "beta": 113.92, "gamma": 90.15}, "sites": [["Cu", "1a", 0, 0, 0], ["Cu", "1a", 0.2948, 0.7635, 0.5278], ["Zn", "1a", 0.5274, 0.4821, 0.0081], ["Sn", "1a", 0.7695, 0.2396, 0.5152], ["Se", "1a", 0.1619, 0.6408, 0.775], ["Se", "1a", 0.3737, 0.3729, 0.254], ["Se", "1a", 0.9129, 0.8533, 0.2542], ["S", "1a", 0.6445, 0.1124, 0.771]], "relaxed_in": "r²SCAN", "starting_structure": "a calculated one from the Materials Project"}, "ground_state": {"method": "r²SCAN", "program": "dft", "energy_above_hull_meV_per_atom": 16, "magnetic_order": "none"}, "notes_on_the_results": {"notes": ["Every transition is moved up by 0.72 eV, which makes the least direct gap 0.91 eV, as in HSE06. That is also its band gap.", "The transition across r²SCAN's least direct gap, at Γ, is allowed: its Kane energy 2|p|²/m is 1.4 eV, as a mean over polarisations. Another strong transition lies only 0.07 eV higher, and isn't counted.", "Some polarisation reaches 1 per μm at 0.91 eV, and at 1.01 eV all of them do, a spread of 0.09 eV.", "Up to 8 eV, the mean ε₂, smoothed, has peaks of 9.4 at 2.2 eV, 9.0 at 5.1 eV and 9.7 at 7.2 eV.", "Light of 589 nm lies above the direct gap, so the index there is the real part of a complex one, which we haven't tested and which can change fast with the wavelength. The mean index doesn't rise from 656 nm to 486, where it is 3.53 and 2.48, so it has no Abbe number.", "Sunlight (AM1.5G) offers 52.1 mA/cm² above the band gap of 0.91 eV, of which a film 500 nm thick on a mirror, with no reflection at its front, absorbs 50.7. With only the radiative loss of a perfect absorber with that gap, a film's efficiency would be 29.0%. That is as uncertain as the absorption near the edge.", "The shift exceeds the gap that it corrects, so the strength of the absorption near the edge is uncertain.", "Spin–orbit coupling, which is left out, narrows the least direct gap by 0.05 eV, and may move the onsets by as much."]}, "run_times": {"this_property": ["HSE06 single point with band energies, 2 runs (8 atoms, 100 k-points): 2.0 min (bands at 2 k-points) and 2.4 min (bands at 7 k-points) on 16 vCPUs (AMD EPYC).", "HSE06 single point (8 atoms, 100 k-points): 3.1 min on 16 vCPUs (AMD EPYC).", "r²SCAN single point with independent-particle optics (8 atoms, 225 k-points, 34 empty bands): 16 min on 4 vCPUs (AMD EPYC).", "r²SCAN single point with independent-particle optics (8 atoms, 225 k-points, 1 k-point for the optics, 11 empty bands): 31 s on 16 vCPUs (AMD EPYC).", "Together these used 3.2 vCPU-hours."]}}